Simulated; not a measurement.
{"series": "on amorphous Ta₂O₅ with 4.7 OH per nm²: first a precursor of Hf binds at O–H and loses NMe₂ as HNMe₂; and in this step H₂O replaces the grafted group's NMe₂ with OH, releasing HNMe₂", "what_changes": "the rest of the precursor", "about": "These values are gathered from the members' own records, and the series may have further members that aren't given here. A pair of members is compared in the methods that have both. The methods disagree on it if two put it in opposite orders, each by more than any stated margin, and it's otherwise too close to tell if one is within that margin. Signs are counted likewise. A percentage is null where the mean size is within the margin. Agreement between methods doesn't show that they're right.", "quantities": [{"quantity": "the barrier from the lowest earlier minimum on the surface to the saddle, in eV"}, {"quantity": "the saddle's energy from the gas, in eV"}, {"quantity": "the adsorption energy, in eV", "methods_and_checks": ["Plane-wave PAW DFT on slabs in the DFT code, with no zero-point terms. A learned potential proposed the structures, r²SCAN+rVV10 converged them, and any other method is a single point on those. This sort of step missed our check against measurements. Against 4 measured apparent activation energies, of silanes with silica's OH and of water with Al–CH₃, with zero-point terms added, r²SCAN+rVV10 was off by 0.27 eV on average (31% of their mean size), and too low in 2. On the same structures the error was 0.26 eV (30%) in HSE06-D3(BJ), 0.28 eV (33%) in rev-vdW-DF2, 0.48 eV (56%) in RPBE. Of 5 differences over 0.3 eV between those cases, r²SCAN+rVV10 had the right sign in 3, and was off by 0.45 eV (55%) on average. One reference was measured in supercritical CO₂, and one is our slope through two measured rates. No barrier of a metal precursor, or on a nitride, was checked. As a rough test of energies, one molecule's ligand exchanges in r²SCAN+rVV10 released this share of a whole cycle's measured heat, which includes the film's condensation: 72% for Al₂O₃. RPBE has no dispersion term, so can put a state that dispersion binds, as it does a large adsorbed molecule, far too high. The methods' agreement is therefore also counted without it."], "members": [{"member": "Hf(NMe₂)₄", "note": "Its own record lists a doubt. It counts from a metastable form of the surface, which other members may not. It lies at whichever site of one amorphous patch its own search chose, so a difference from another member can be that of their sites.", "r²SCAN+rVV10": -0.9, "HSE06-D3(BJ)": -0.82, "rev-vdW-DF2": -0.8, "RPBE": -0.26, "ωB97M-V": -0.79}, {"member": "HfCp(NMe₂)₃", "note": "Its own record lists a doubt. It counts from a metastable form of the surface, which other members may not. Its largest rise ends at a product far above its lowest. It lies at whichever site of one amorphous patch its own search chose, so a difference from another member can be that of their sites.", "r²SCAN+rVV10": -0.82, "HSE06-D3(BJ)": -0.7, "rev-vdW-DF2": -0.68, "RPBE": -0.11, "ωB97M-V": -0.82}], "agreement": {"margin": 0.03, "all methods but RPBE": {"on_each_member's_sign": {"agree": 2, "disagree": 0}, "on_each_pair's_order": {"agree": 0, "disagree": 0, "too_close_to_tell": 1}}, "all methods": {"on_each_member's_sign": {"agree": 2, "disagree": 0}, "on_each_pair's_order": {"agree": 0, "disagree": 0, "too_close_to_tell": 1}}, "HSE06-D3(BJ) against r²SCAN+rVV10": {"on_each_member's_sign": {"agree": 2, "disagree": 0}, "on_each_pair's_order": {"agree": 1, "disagree": 0}, "mean_difference": 0.1, "mean_absolute_difference_as_percent_of_the_mean_size": 11.6, "mean_absolute_difference_in_changes_between_members_as_percent_of_their_mean_size": 50.0}, "rev-vdW-DF2 against r²SCAN+rVV10": {"on_each_member's_sign": {"agree": 2, "disagree": 0}, "on_each_pair's_order": {"agree": 1, "disagree": 0}, "mean_difference": 0.12, "mean_absolute_difference_as_percent_of_the_mean_size": 14.0, "mean_absolute_difference_in_changes_between_members_as_percent_of_their_mean_size": 50.0}, "ωB97M-V against r²SCAN+rVV10": {"on_each_member's_sign": {"agree": 2, "disagree": 0}, "on_each_pair's_order": {"agree": 0, "disagree": 0, "too_close_to_tell": 1}, "mean_difference": 0.055, "mean_absolute_difference_as_percent_of_the_mean_size": 6.4, "mean_absolute_difference_in_changes_between_members_as_percent_of_their_mean_size": 137.5}, "RPBE against r²SCAN+rVV10": {"on_each_member's_sign": {"agree": 2, "disagree": 0}, "on_each_pair's_order": {"agree": 1, "disagree": 0}, "mean_difference": 0.675, "mean_absolute_difference_as_percent_of_the_mean_size": 78.5, "mean_absolute_difference_in_changes_between_members_as_percent_of_their_mean_size": 87.5}}}]}